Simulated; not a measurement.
{"formula": "KTlIn2I4", "space_group": "P2/m", "property": "orbital make-up of the electronic states", "method": {"name": "r²SCAN+rVV10, with Löwdin's projections of the states", "program": "our DFT code", "known_error": "In our tests on 61 crystals, our DFT code and VASP agreed within 0.05 eV on a centre and 1 point on a share nine times in ten, but another choice of orbitals often changes a share by 10 to 60% of itself, and typically moves a centre by 0.1 eV, or by 0.3 for an early metal's d and 0.7 for a metal's p."}, "notes": ["Our DFT code projects the states on free atoms' orbitals, made orthogonal by Löwdin's method, and our own script averages over energy, so counts and shares are approximate.", "A shell's centre is the mean energy of the middle 80% of its filled states, over all its element's atoms, and its marks are the means around their 10% and 90% points. Its count includes its share of the bonds, so a formally empty shell has one too.", "Energies are from the valence-band top, and states are counted down to −17 eV. A shell may have gaps between its marks, so its centre is a mean and needn't be a level. Weight in a distant band can pull a mark far out, and the centre too.", "The shares of the highest filled and the lowest empty state are means over any states that are degenerate with them. Those within 0.3 eV can differ, since a flatter band nearby can outweigh that state.", "The rest of the states lies in shells that aren't named, such as most elements' outer s, or in no orbital, as between the atoms. Most metals' empty p shells aren't projected on, so their neighbours' counts and shares take in part of that weight.", "These states are calculated without spin–orbit coupling, which would split I 5p, In 5p and Tl 6p.", "The remaining notes are on the crystal's structure and ground state.", "Without spin–orbit coupling, the gap in r²SCAN+rVV10 of a halide of Tl or Pb is typically about 10% too narrow.", "With spin–orbit coupling a gap in r²SCAN+rVV10 is usually too narrow, so it needn't be nearer the real one than the gap without."], "structure": {"cell": {"a": 8.507, "b": 4.901, "c": 8.513, "beta": 109.37}, "sites": [["K", "1a", 0, 0, 0], ["Tl", "1f", 0, 0.5, 0.5], ["In", "1e", 0.5, 0.5, 0], ["In", "1g", 0.5, 0, 0.5], ["I", "2m", 0.2519, 0, 0.752], ["I", "2n", 0.2513, 0.5, 0.2492]], "relaxed_in": "r²SCAN+rVV10", "starting_structure": "a calculated one from the Alexandria database"}, "values": {"filled_shells": {"K 3p": {"electrons_per_atom": 6.0, "centre_eV": -13.87, "lower_mark_eV": -13.9, "upper_mark_eV": -13.7}, "Tl 6s": {"electrons_per_atom": 2.0, "centre_eV": -4.78, "lower_mark_eV": -5.6, "upper_mark_eV": -1.3}, "Tl 6p": {"electrons_per_atom": 1.0, "centre_eV": null, "lower_mark_eV": null, "upper_mark_eV": -1.1}, "In 5s": {"electrons_per_atom": 2.0, "centre_eV": -3.03, "lower_mark_eV": -4.6, "upper_mark_eV": -0.5}, "In 5p": {"electrons_per_atom": 1.0, "centre_eV": null, "lower_mark_eV": null, "upper_mark_eV": -2.0}, "I 5p": {"electrons_per_atom": 5.3, "centre_eV": -2.33, "lower_mark_eV": -3.8, "upper_mark_eV": -1.1}}, "shares_within_0.3_eV_of_the_valence_band_top_percent": {"I 5p": 53, "In 5s": 30, "Tl 6s": 11, "Tl 6p": 3, "In 5p": 1, "the rest": 2}, "shares_within_0.3_eV_of_the_conduction_band_bottom_percent": {"In 5p": 46, "Tl 6p": 35, "I 5p": 3, "the rest": 15}, "shares_of_the_highest_filled_state_percent": {"I 5p": 56, "In 5s": 30, "Tl 6s": 13, "the rest": 1}, "shares_of_the_lowest_empty_state_percent": {"In 5p": 45, "Tl 6p": 39, "I 5p": 1, "the rest": 16}}, "ground_state": {"method": "r²SCAN+rVV10", "program": "our DFT code", "energy_above_hull_meV_per_atom": 43, "magnetic_order": "none"}, "notes_on_the_results": {"notes": ["Part of Tl 6p lies far down, among the s bands, which pull its lower mark down to −12.5 eV, and can pull its centre too, which comes out at −3.89 eV, so neither is given as a value.", "Part of In 5p lies far down, among the s bands, which pull its lower mark down to −12.5 eV, and can pull its centre too, which comes out at −3.90 eV, so neither is given as a value.", "The highest energy at which K 3p holds most of the states is −13.81 eV, and the next band begins 1.05 eV above that."]}, "run_times": {"this_property": ["Our DFT code, r²SCAN+rVV10 single point with density of states (8 atoms, 45 k-points, 588-point k-mesh for the density of states): 30 s on 16 vCPUs (Intel Xeon)."]}}